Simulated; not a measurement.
{"formula": "MgTi4O8", "space_group": "P1", "property": "magnetic ordering temperature, exchange couplings and magnons", "method": {"name": "r²SCAN+U (U = 1.4 eV on Ti) fit to collinear orders' energies, with a classical Monte Carlo", "program": "The DFT code and UppASD 6.0.2", "known_error": "On oxides and fluorides with a U it was mostly too low, and came within a quarter of the measured ordering temperature for 7 of 9 in our first test but only 1 of 11 in a second, where it gave 0.1 to 2 times the measured one, and it was far too high for a ferromagnetic iodide."}, "notes": ["These values belong to the calculated collinear order, which may well not be the real one, and another order would have others.", "The couplings are from the energies of collinear orders, with the relaxed crystal held. 65 runs were made, in cells of up to 52 atoms. The k-meshes have 32 to 64 points.", "The Curie–Weiss temperature is much rougher than an ordering temperature, and can have the wrong sign where couplings compete.", "With the same couplings, quantum spins S would have mean-field and Curie–Weiss temperatures (S + 1)/S times as large as these classical ones.", "With a U the couplings and magnons may still be too strong. Classical spins order too low, which can hide that in the temperature.", "An element's sites are numbered as they come in the structure.", "The remaining notes are on the crystal's structure and ground state.", "r²SCAN+U can choose the wrong magnetic order, or give one to a crystal that really has none.", "A U can give moments to a compound with one d electron that really has none, as it does the metal SrVO₃, and VO₂, whose ions really pair.", "With a U, an order of the d orbitals can distort a crystal far more than it really does."], "caution": "Some of these results are doubtful; see the notes after them.", "values": {"curie_temperature_K": null}, "structure": {"cell": {"a": 6.582, "b": 7.713, "c": 7.759, "alpha": 60.29, "beta": 67.76, "gamma": 72.56}, "sites": [["Mg", "1a", 0, 0, 0], ["Mg", "1a", 0.0014, 0.5041, 0.0028], ["Ti", "1a", 0.0609, 0.3903, 0.6934], ["Ti", "1a", 0.0616, 0.8926, 0.6878], ["Ti", "1a", 0.2577, 0.2881, 0.2953], ["Ti", "1a", 0.2649, 0.7902, 0.2905], ["Ti", "1a", 0.4539, 0.0349, 0.7014], ["Ti", "1a", 0.4573, 0.5322, 0.7046], ["Ti", "1a", 0.839, 0.1258, 0.3359], ["Ti", "1a", 0.8403, 0.6284, 0.3346], ["O", "1a", 0.1029, 0.1394, 0.685], ["O", "1a", 0.1162, 0.6227, 0.689], ["O", "1a", 0.1757, 0.5254, 0.3674], ["O", "1a", 0.1792, 0.0256, 0.3592], ["O", "1a", 0.3259, 0.4077, 0.0231], ["O", "1a", 0.3273, 0.9108, 0.0148], ["O", "1a", 0.3761, 0.8153, 0.7021], ["O", "1a", 0.3773, 0.2959, 0.7036], ["O", "1a", 0.5105, 0.1807, 0.3846], ["O", "1a", 0.5139, 0.6806, 0.3752], ["O", "1a", 0.7572, 0.9847, 0.6502], ["O", "1a", 0.7689, 0.4906, 0.6488], ["O", "1a", 0.9155, 0.3684, 0.308], ["O", "1a", 0.9158, 0.8732, 0.304], ["O", "1a", 0.9298, 0.7692, 0.0027], ["O", "1a", 0.9376, 0.273, 0.9924]], "relaxed_in": "r²SCAN+U (U = 1.4 eV on Ti)", "starting_structure": "a calculated one from the Materials Project"}, "ground_state": {"method": "r²SCAN+U", "program": "dft", "energy_above_hull_meV_per_atom": 107, "magnetic_order": "ferrimagnetic", "kind_of_order_is_decided_in_this_method": false}, "notes_on_the_results": {"notes": ["The fit is too poor for any of the figures below to be given as a value. Such a misfit comes from couplings of more than two spins, from orbitals that are filled differently in different orders, or from longer couplings than could be fitted.", "They are fitted to E = −Σ J e·e over pairs of unit vectors, so a positive J favours parallel spins. There are 7 couplings, out to 4.8 Å, which take in those of longer bonds. The fit misses the energies by 0.85 meV per spin, where those energies span 12 meV per spin. The spins are Ti6 1.0, Ti7 1.0, Ti8 1.0 and Ti2 1.0 μB, by the orders' net moments.", "The chief couplings in meV, each with the first atom's number of such neighbours and how their spins lie: Ti6–Ti8 +7.73 (1 at 2.95 Å, parallel); Ti7–Ti2 +3.42 (1 at 3.07 Å, parallel); Ti6–Ti2 +1.88 (1 at 3.18 Å, opposed); Ti7–Ti8 +0.93 (1 at 3.84 Å, opposed), +1.23 (1 at 3.87 Å, opposed); Ti8–Ti2 +5.69 (1 at 4.19 Å, opposed); Ti6–Ti7 +0.97 (1 at 4.80 Å, opposed).", "All of one atom's couplings add up to: Ti6 +4.88, Ti7 +0.30, Ti8 −0.12, Ti2 −4.14 meV. In such a sum each counts as positive where it favours this order. In the model, parallel spins lie 5.3 meV per spin below this order, with the structure held.", "Cooled in UppASD, the model ends in another collinear order, 5.3 meV per spin below this order. That gain is 97.9% of the cooled state's energy. In that state the Ti6–Ti2 pairs at 3.18 Å that are opposed in this order have a mean cosine of +1.00, and the Ti8–Ti2 pairs at 4.19 Å that are opposed in this order have a mean cosine of +1.00.", "In a classical Monte Carlo (UppASD) the cooled state orders at 16 K, against 45 K in mean field. That state isn't the collinear order that was calculated. The Curie–Weiss temperature is +42 K.", "The remaining notes are on the crystal's structure and ground state.", "The crystal's relaxation began in space group Cm with 13 atoms in the primitive cell, and didn't keep that symmetry.", "Another structure of this formula, one from the Materials Project in space group P1 too but with its atoms arranged differently, lies 29 meV per atom below the crystal.", "Its opposed Ti moments are equal, as in an antiferromagnet, and it counts as ferrimagnetic only because no symmetry relates their sites.", "Against the structure on which the magnetic orders were first compared, the lowest one's relaxation shifts atoms by up to 0.08 Å."]}, "run_times": {"this_property": ["r²SCAN+U single point, 65 runs (spin-polarised): from 33 s (26 atoms, 64 k-points) to 2.7 min (52 atoms, 32 k-points) on 16 vCPUs (AMD EPYC), summing to 1.8 h.", "UppASD, classical Heisenberg Monte Carlo temperature scan with the model's ground state (4 spins and 7 couplings per cell, supercells of some thousands of spins): 18 s on 16 vCPUs (Intel Xeon).", "Together these used 29 vCPU-hours."]}}